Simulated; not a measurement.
{"formula": "TaSe", "space_group": "R-3m", "property": "Bader charges", "method": {"name": "r²SCAN+rVV10, with Bader's analysis of the density", "program": "our DFT code", "known_error": "In our tests on over 100 crystals, our DFT code's and VASP's mean charges of an element differed by 0.01 e in the median, and by about 0.3 e at most, in perchlorates, where our DFT code's match a calculation with all the electrons."}, "notes": ["A Bader charge is not an oxidation state: in a salt it's usually smaller, and in an alloy it also counts how the atoms share the space.", "Our own script averages the atoms' charges, and gives any maximum of the density on a bond between two like atoms of a non-metal or metalloid to those atoms.", "Electrons between the atoms, as in an electride, count as an atom's unless the density has a maximum there.", "The values leave out spin–orbit coupling."], "values": {"mean_charges_e": {"Ta": 0.77, "Se": -0.77}, "mean_basin_volumes_Å3": {"Ta": 17.0, "Se": 25.0}}, "structure": {"cell": {"a": 3.324, "c": 26.359}, "sites": [["Ta", "6c", 0, 0, 0.1257], ["Se", "6c", 0, 0, 0.3938]], "relaxed_in": "r²SCAN+rVV10", "starting_structure": "a calculated one from the Alexandria database"}, "ground_state": {"method": "r²SCAN+rVV10", "program": "our DFT code", "energy_above_hull_meV_per_atom": 62, "magnetic_order": "none"}, "run_times": {"this_property": ["Our DFT code, r²SCAN+rVV10 single point with Bader charges (4 atoms, 2,646 k-points): 21 s on 4 vCPUs (AMD EPYC)."]}}